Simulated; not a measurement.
{"formula": "NaGdHgF6", "space_group": "P3", "property": "relaxed structure and formation energy", "method": {"name": "r²SCAN", "program": "dft", "known_error": "On oxides and halides in our tests, it missed measured formation enthalpies by 0.07 eV per atom and volumes by 1% on average. Its competing phases and elements may have used any of our builds. Put on one zero, their energies agreed within 0.13 meV per atom in nine of ten, but about one magnetic run in fifty ended in another state."}, "notes": ["A learned potential took the relaxation's first steps, and DFT finished it. No distortion of lower symmetry was looked for, except any that an order of spins or orbitals brings, so the crystal may be unstable against one.", "The values with spin–orbit coupling rest on a further run, with no atom moved and the spins started along c. All the others leave it out.", "The hull is built from a list of measured and predicted phases of these elements, in the same method. Most of those were relaxed by a learned potential and then loosely by DFT, which in a few left the potential's cell as it was.", "A label such as F1 counts that element's sites, in the structure's order.", "Our list of phases has no other structure of this formula, so none was compared.", "The gap of a halide in r²SCAN is typically 25 to 35% too narrow, by our tests.", "With spin–orbit coupling a gap in r²SCAN is usually too narrow, so it needn't be nearer the real one than the gap without.", "r²SCAN can choose the wrong magnetic order, or give one to a crystal that really has none."], "caution": "Some of these results are doubtful; see the notes after them.", "values": {"formation_energy_eV_per_atom": -3.18, "energy_above_hull_meV_per_atom": 0, "cohesive_energy_eV_per_atom": 4.38, "band_gap_eV": 3.96, "gap_is_direct": false, "least_direct_gap_eV": 4.15, "density_g_per_cm3": 7.22, "volume_Å3_per_atom": 12.65, "magnetic_order": "ferromagnetic", "kind_of_order_is_decided_in_this_method": false, "net_moment_μB_per_formula_unit": 7.0, "formation_energy_with_spin_orbit_eV_per_atom": -3.172, "band_gap_with_spin_orbit_eV": 3.75, "dimensions_of_bonding": 3, "is_polar": true, "nearest_neighbours_Å": {"Na–F": 2.28, "Gd–F": 2.32, "Hg–F": 2.39}, "neighbours": {"Na": "6 F (3 at 2.28 and 3 at 2.36 Å)", "Gd": "9 F (3 at 2.32, 3 at 2.37 and 3 at 2.38 Å) [GdF₉ tricapped trigonal prism]", "Hg": "9 F (3 at 2.39, 3 at 2.47 and 3 at 2.48 Å) [HgF₉ tricapped trigonal prism]", "F1": "1 Na at 2.28 Å, 2 Gd at 2.37 and 2.38 Å and 1 Hg at 2.39 Å", "F2": "1 Gd at 2.32 Å, 1 Na at 2.36 Å and 2 Hg at 2.47 and 2.48 Å"}, "shortest_distances_of_other_pairs_Å": {"Na–Hg": 3.54, "Na–Na": 3.62, "Gd–Gd": 3.62, "Hg–Hg": 3.62, "Na–Gd": 3.67, "Gd–Hg": 3.9}, "lowest_mixture_of_other_formulas": [{"formula": "NaGdF4", "space_group": "P3", "share_of_atoms": 0.667, "formation_energy_eV_per_atom": -3.957, "structure_is_by_analogy": true}, {"formula": "HgF2", "space_group": "Fm-3m", "share_of_atoms": 0.333, "formation_energy_eV_per_atom": -1.614, "structure_is_from": "the Materials Project"}], "energy_above_that_mixture_meV_per_atom": -4}, "structure": {"cell": {"a": 6.024, "c": 3.622}, "sites": [["Na", "1a", 0, 0, 0], ["Gd", "1b", "1/3", "2/3", 0.3232], ["Hg", "1c", "2/3", "1/3", 0.8115], ["F", "3d", 0.0928, 0.4004, 0.8211], ["F", "3d", 0.373, 0.3034, 0.3149]], "relaxed_in": "r²SCAN", "before_relaxation": {"source": "a calculated one, made by putting other elements into a structure from the Materials Project or the Crystallography Open Database and relaxing it with the learned potential PET-OMat", "space_group": "P3", "cell": {"a": 6.106, "c": 3.7}, "sites": [["Na", "1a", 0, 0, 0], ["Gd", "1b", "1/3", "2/3", 0.3225], ["Hg", "1c", "2/3", "1/3", 0.8085], ["F", "3d", 0.0942, 0.4011, 0.8197], ["F", "3d", 0.3741, 0.3082, 0.314]]}}, "notes_on_the_results": {"notes": ["Another state ties with parallel spins, which are shown by convention.", "The lowest orders that were compared lie within 1 meV per magnetic atom of each other, so in this method the crystal would order only below about 10 K, if at all, unless other pairs of spins couple more strongly.", "Through its 6 F, Na shares edges with 3 Gd and 3 Hg, and corners with 3 Gd and 3 Hg. Through its 9 F, Gd shares faces with 2 Gd, edges with 3 Na and 6 Hg, and corners with 3 Na. Through its 9 F, Hg shares faces with 2 Hg, edges with 3 Na and 6 Gd, and corners with 3 Na.", "The formation energy is relative to bcc Na, ferromagnetic hcp Gd, solid Hg and F₂ molecules.", "The magnetic order is undecided, since the lowest states are too close to rank with confidence.", "The band gap is indirect, from a point near k = (0, 0, 0.36) to Γ. Both edges of the gap belong to the majority spin. The least direct gap within one spin lies at Γ. Here k is in the reciprocal axes of the conventional cell."]}, "run_times": {"relaxation_and_ground_state": ["r²SCAN single point, 4 runs (spin-polarised): from 12 s (9 atoms, 112 k-points) to 22 s (18 atoms, 4×4×4 k-mesh, light settings) on 4 vCPUs (Intel Xeon), summing to 59 s.", "r²SCAN single point, 4 runs (spin-polarised, light settings): from 16 s (18 atoms, 64 k-points) to 22 s (36 atoms, 32 k-points) on 16 vCPUs, summing to 77 s.", "r²SCAN relaxation, 2 runs (spin-polarised): 11 s (9 atoms, 112 k-points, 8 steps) and 35 s (18 atoms, 180 k-points, 2 steps) on 16 vCPUs.", "r²SCAN relaxation (9 atoms, 360 k-points, spin-polarised, 2 steps): 3 s on one H100 GPU.", "r²SCAN single point with band energies, 4 runs (9 atoms, spin-polarised): from 17 s (72 k-points, bands at 10 k-points) to 28 s (360 k-points, bands at 92 k-points) on 4 vCPUs, summing to 83 s.", "r²SCAN+SOC single point with band energies, 2 runs (9 atoms, 72 k-points): 17 s (bands at 10 k-points) and 62 s (with a search for the band edges over many further k-points) on 4 vCPUs.", "Together these used 48 vCPU-minutes and 3 s of an H100."]}}